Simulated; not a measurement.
{"formula": "Ga3AlN4", "space_group": "Cm", "property": "point defect", "of": {"defect": "O on N's site", "site": ["N", "2a", 0.4379, 0, 0.7712]}, "method": {"name": "HSE06 supercell at one k-point, with the atoms held where r²SCAN left them after a search in PBEsol, and corrected for its size", "program": "VASP 6.6.1, with our DFT code for the band gap and the permittivities, and pydefect 0.10.1 for the correction", "known_error": "Twenty donors' levels were 0.13 eV from measured ones on average, but the eight deeper than 0.1 eV were 0.3 off and the worst 1.2."}, "notes": ["A DX centre isn't ruled out, since the search has missed that deep state of charge −1 in other such donors. Only the nearest neighbours are listed, so longer bonds may be left out.", "The remaining notes are on the crystal's structure and ground state.", "The gap in r²SCAN is typically 20 to 30% too narrow, by our tests."], "caution": "Some of these results are doubtful; see the notes after them.", "structure": {"cell": {"a": 11.647, "b": 3.164, "c": 5.477, "beta": 118.05}, "sites": [["Ga", "2a", 0, 0, 0], ["Ga", "2a", 0.2487, 0, 0.5817], ["Ga", "2a", 0.498, 0, 0.4964], ["Al", "2a", 0.7482, 0, 0.0808], ["N", "2a", 0.1908, 0, 0.1837], ["N", "2a", 0.4379, 0, 0.7712], ["N", "2a", 0.6879, 0, 0.6937], ["N", "2a", 0.9332, 0, 0.2651]], "relaxed_in": "r²SCAN", "starting_structure": "an ordered model of a disordered alloy, made by putting other elements into a structure from the Materials Project or the Crystallography Open Database and relaxing it with the learned potential PET-OMat"}, "values": {"host_band_gap_eV": 3.73, "stable_charges": [1, 0], "further_charges_may_be_stable": true, "transition_levels": [{"charges": "+1/0", "above_valence_band_eV": 3.69, "below_conduction_band_eV": 0.04, "kind": "shallow donor"}]}, "ground_state": {"method": "r²SCAN", "program": "our DFT code", "energy_above_hull_meV_per_atom": 4, "magnetic_order": "none"}, "notes_on_the_results": {"notes": ["Charges from +1 to −1 were calculated, in a supercell of 72 atoms whose images lie 9.5 Å apart. There, at one mean-value k-point, away from Γ, VASP relaxed twelve defect structures with PBEsol, and then, with r²SCAN, the best at each charge that the defect held. A relaxation stops, often at its first step in the second functional, once it is predicted to gain under 4 meV more in the first or 8 meV in the second, and that gain is counted. One that runs out of steps may have up to 50 meV left. The size correction (after Kumagai and Oba) uses a static permittivity of 9.0 to 10.1 by axis. Of three sites it is on the one that is lowest at a charge of +1, by 0.01 and 0.04 eV in PBEsol. Its other charges were started only there, and on another site its levels may differ. Of the four sites that N has, only three were calculated.", "VASP then ran HSE06 on two of the defect's structures and on the perfect cell, with the atoms held. Those are the states that were stable in r²SCAN or might become so, and the hybrid hasn't tested any other charge. The valence-band top is the perfect cell's highest level, moved by r²SCAN's step from its k-point to the true top, and the gap of 3.7 eV is HSE06's by our DFT code.", "As the Fermi level rises through the gap, the defect's charge goes from +1 to 0. (+1/0) is shallow: no deeper state of its electron was found, and a hydrogen-like model with a calculated band mass of 0.22 free-electron masses binds it by roughly 0.035 eV. No negative state was found to be stable in the gap.", "Counting from the valence-band top, the study from r²SCAN's energies, in the same gap, has (+1/0) shallow, about 0.035 eV from the conduction-band bottom by a hydrogen-like model.", "At a charge of +1, it has 4 Ga at 2.01 Å, where N had 4 Ga at 1.94 Å.", "A shallow level's depth isn't the hybrid's own, since the model takes its mass and permittivity from the study in r²SCAN. HSE06 often makes so wide a gap too narrow, by a few tenths of an eV or, in the widest, by over 2 eV, so levels may lie further from one edge or both than is given, and one just inside the true gap may be missed.", "Another form of this crystal is 1 meV per atom lower, so this one may be unstable to a distortion that this supercell can't hold."]}, "run_times": {"this_property": ["Our DFT code, r²SCAN single point (8 atoms, 120 k-points): 7 s on 4 vCPUs (AMD EPYC).", "Our DFT code, HSE06 single point (8 atoms, 135 k-points): 28 s on 16 vCPUs (AMD EPYC).", "Our DFT code, r²SCAN single point with band energies (8 atoms, 243 k-points, bands at 4 k-points): 7 s on 4 vCPUs (AMD EPYC).", "Our DFT code, r²SCAN DFPT Γ-point phonons, permittivity and Born charges with their ground state (8 atoms, 200 k-points, further k-points of its own for the field's response): 19 s on 16 vCPUs (AMD EPYC).", "pydefect, finite-size charge corrections, 15 runs: 2 to 4 s each on 4 vCPUs, summing to 38 s.", "Its runs, timed or not, include those on the perfect crystal, and the semilocal search for the defect's structures."]}}